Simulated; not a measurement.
{"reaction": "WCl5(NH2) → WCl5 + NH2", "what": "Loss of NH2 from amidopentachlorotungsten as a radical, in the gas", "ligands": {"NH2": "amido"}, "about": "Each species is calculated as one uncharged molecule in vacuum, in its lowest form found, whatever its form in a real solid, liquid or vapour. Molecules are chosen to fill series, and some have never been made.", "series": ["Loss of X from WCl5X as a radical, in the gas", "Loss of NH2 from W(NH2)Z5 as a radical, in the gas", "Loss of NH2 from W(NH2)ₙCl₆₋ₙ as a radical, in the gas"], "method": {"program": "The DFT code, in Gaussian basis sets, with all electrons and scalar relativity (X2C).", "structures": "Shapes, conformers and spins were searched with the learned potential OrbMol-v2. The lowest few of each spin were then relaxed in PBE0-D3(BJ), which also gave the harmonic vibrations. That used x2c-TZVPPall on C and H, and the energies' basis on other atoms.", "energies": "Single points on those structures, each with a search for lower electronic states, in x2c-TZVPPall (quadruple zeta from K on) with added diffuse functions, and with no counterpoise correction. Open shells are unrestricted, and so is a singlet where that lowers it. Each species has the spin that is lowest in ωB97M-V, which is the main method. ωB97M(2) is a double hybrid. Its second-order term can fail badly for a partly filled d shell, above all in the first row.", "CCSD(T)": "On restricted Hartree–Fock orbitals, in x2c-TZVPPall, plus MP2's change on going to x2c-QZVPPall with added diffuse functions. Hf to Hg instead have cc-pwCVTZ-PP and cc-pwCVQZ-PP, with core potentials. The valence is correlated, with any shells just under it, and the rest is frozen. It isn't extrapolated to a complete basis.", "thermal_terms": "An ideal gas at 1 bar, of rigid rotors with PBE0-D3(BJ)'s unscaled harmonic vibrations. The entropy of modes under about 100 cm⁻¹ is damped by Grimme's formula. Only one conformer counts, so entropies and free energies of floppy molecules are rough. All the methods share these terms, and the spin–orbit shift.", "charges_and_bond_orders": "Intrinsic charges and spin populations come from the DFT code's own form of intrinsic atomic orbitals, and bond orders are Wiberg–Mayer indices in similar orbitals.", "spin_orbit_coupling": "Its shift is that of self-consistent two-component PBE0, in a triple-zeta basis with spin–orbit core potentials on heavy atoms. A light degenerate radical has its first-order lowering instead, and a free F, Cl or Br atom has its hydride's shift plus that lowering (an atom's from the DFT code's built-in PBE atom)."}, "check_against_measurements": "This reaction counts as unchecked, as the check had too few cases like it. On 30 measured transition metals' bond enthalpies (nearly all to F, Cl or methyl, and none of them to Zr or Hf), ωB97M-V is off by a mean of 18 kJ/mol (4.8%), and passes the marks that were set beforehand.", "check_of_the_search": "Of 139 random reactions that were searched again, with 2.5 times the effort and other random starts, 0 of 263 species and 2 of 32 saddles came out over 4 kJ/mol lower. The largest fall in a barrier was 41 kJ/mol (13%). The reaction enthalpies moved by a mean of 0.1 kJ/mol (0.04%). That leaves out 1 whose repeat hadn't ended.", "doubts": ["WCl5 has a degenerate ground state, whose spin–orbit lowering (about 13 kJ/mol to first order) is treated only roughly, and may be missed in part or wholly. Every method shares that error."], "products_less_reactants": {"enthalpy_at_298_K_kJ_per_mol": {"ωB97M-V": 205.3, "PBE0-D3(BJ)": 220.7, "r²SCAN-D4": 233.5, "ωB97M(2)": 231.7, "CCSD(T)": 226.4}, "agreement": "The 5 values agree on its sign. They span 28 kJ/mol, or 14% of ωB97M-V's.", "its_parts_kJ_per_mol": {"ωB97M-V electronic energy": 229.1, "spin–orbit shift": -9.4, "PBE0-D3(BJ) zero-point energy": -20.3, "heating to 298 K": 5.8}, "PBE0-D3(BJ)_entropy_at_298_K_J_per_mol_K": 169, "ωB97M-V_Gibbs_energy_at_1_bar_kJ_per_mol": {"298 K": 155, "500 K": 122, "700 K": 89}, "D3(BJ)_dispersion's_part_of_PBE0's_value_kJ_per_mol": 11.7}, "the_broken_bond_in_PBE0-D3(BJ)": {"ligand": "NH2", "distances_Å": {"W–N": 1.937}, "bond_order": 1.14, "relaxed_force_constant_N_per_m": 397, "ligand's_intrinsic_charge_e": -0.09, "ligand's_Bader_charge_e": -0.29, "electronic_energy_to_part_the_unrelaxed_fragments_kJ_per_mol": 332, "their_relaxation_afterwards_kJ_per_mol": {"the rest": -81, "the ligand": -5}}, "ceilings_on_the_rate": {"method": "A rough ceiling, as no path was searched: the equilibrium constant, times the rate at which the two products would rejoin if every collision of hard spheres 5 Å across did so, and at most kT/h. A barrier to rejoining, a change of spin or the need to line up makes the real rate lower, perhaps by powers of ten. It's the forward rate alone, in the high-pressure limit, so a small molecule at a reactor's pressure can be far slower, and a surface far faster. The rates aren't checked against measurements, and an error of 10 kJ/mol changes one 8-fold at 300 °C. The methods share their entropies, whose error can be tenfold too, and isn't in the spread.", "200 °C": {"log10_of_the_rate_per_s": {"ωB97M-V": -3.9, "PBE0-D3(BJ)": -5.6, "r²SCAN-D4": -7.0, "ωB97M(2)": -6.8, "CCSD(T)": -6.2}, "spread_across_methods_in_powers_of_ten": 3.1, "in_ωB97M-V": {"set_by": "the products' parting", "ΔH_kJ_per_mol": 205, "log10_of_the_prefactor_of_exp(−ΔH/RT)_per_s": 18.7}}, "300 °C": {"log10_of_the_rate_per_s": {"ωB97M-V": 0.0, "PBE0-D3(BJ)": -1.5, "r²SCAN-D4": -2.6, "ωB97M(2)": -2.5, "CCSD(T)": -2.0}, "spread_across_methods_in_powers_of_ten": 2.6, "in_ωB97M-V": {"set_by": "the products' parting", "ΔH_kJ_per_mol": 204, "log10_of_the_prefactor_of_exp(−ΔH/RT)_per_s": 18.5}}, "400 °C": {"log10_of_the_rate_per_s": {"ωB97M-V": 2.7, "PBE0-D3(BJ)": 1.5, "r²SCAN-D4": 0.5, "ωB97M(2)": 0.6, "CCSD(T)": 1.0}, "spread_across_methods_in_powers_of_ten": 2.2, "in_ωB97M-V": {"set_by": "the products' parting", "ΔH_kJ_per_mol": 203, "log10_of_the_prefactor_of_exp(−ΔH/RT)_per_s": 18.4}}}, "species": [{"species": "WCl5(NH2)", "name": "amidopentachlorotungsten", "formula": "H2Cl5NW", "spin": "singlet", "starts_relaxed": {"by the learned potential": 24, "by DFT, until clearly higher": 1}, "in_PBE0-D3(BJ)": {"bonds_to_the_centre": [{"ligand": "Cl", "count": 3, "distances_Å": {"W–Cl": 2.311}, "bond_order": 0.89, "relaxed_force_constant_N_per_m": 212, "ligand's_intrinsic_charge_e": -0.29}, {"ligand": "Cl", "count": 2, "distances_Å": {"W–Cl": 2.28}, "bond_order": 0.94, "relaxed_force_constant_N_per_m": 220, "ligand's_intrinsic_charge_e": -0.24}, {"ligand": "NH2", "count": 1, "distances_Å": {"W–N": 1.937}, "bond_order": 1.14, "relaxed_force_constant_N_per_m": 397, "ligand's_intrinsic_charge_e": -0.09}], "angles_degrees": {"Cl–W–Cl": [85, 91, 97, 166, 170], "Cl–W–N": [83, 95, 180]}, "centre's_charge_e": {"intrinsic": 1.42, "Bader": 2.65}, "dipole_moment_D": 3.44, "highest_filled_level_eV": -8.39, "orbital_gap_eV": 3.65, "zero_point_energy_kJ_per_mol": 87.7, "entropy_at_298_K_J_per_mol_K": 433, "strongest_harmonic_infrared_bands_[cm⁻¹,km/mol]": [[362, 155], [379, 135], [687, 160], [1552, 92], [3564, 94]], "atoms_Å": "W 0.000 0.000 0.000; Cl -1.569 -0.029 -1.697; Cl -1.600 -1.122 1.221; Cl -0.639 1.977 0.939; Cl 1.012 -1.972 -0.532; Cl 1.319 1.121 -1.521; N 1.320 0.022 1.418; H 1.400 0.761 2.101; H 2.011 -0.701 1.556"}}, {"species": "WCl5", "name": "tungsten pentachloride", "formula": "Cl5W", "spin": "doublet", "⟨S²⟩_in_ωB97M-V": 0.755, "starts_relaxed": {"by the learned potential": 16, "by DFT, until clearly higher": 6}, "in_PBE0-D3(BJ)": {"bonds_to_the_centre": [{"ligand": "Cl", "count": 2, "distances_Å": {"W–Cl": 2.3}, "bond_order": 0.88, "relaxed_force_constant_N_per_m": 226, "ligand's_intrinsic_charge_e": -0.32}, {"ligand": "Cl", "count": 2, "distances_Å": {"W–Cl": 2.233}, "bond_order": 1.04, "relaxed_force_constant_N_per_m": 250, "ligand's_intrinsic_charge_e": -0.21}, {"ligand": "Cl", "count": 1, "distances_Å": {"W–Cl": 2.219}, "bond_order": 1.07, "relaxed_force_constant_N_per_m": 264, "ligand's_intrinsic_charge_e": -0.18}], "angles_degrees": {"Cl–W–Cl": [89, 91, 116, 122, 177]}, "centre's_charge_e": {"intrinsic": 1.24, "Bader": 2.3}, "centre's_intrinsic_spin_population": 0.86, "dipole_moment_D": 0.67, "highest_filled_level_eV": -6.97, "orbital_gap_eV": 2.32, "zero_point_energy_kJ_per_mol": 17.0, "entropy_at_298_K_J_per_mol_K": 407, "strongest_harmonic_infrared_bands_[cm⁻¹,km/mol]": [[120, 22], [369, 156], [397, 149], [417, 9], [426, 81]], "atoms_Å": "W 0.000 0.000 0.000; Cl 0.737 0.326 -2.154; Cl -2.106 0.159 -0.725; Cl -0.787 -0.233 2.148; Cl 1.057 -1.947 0.122; Cl 0.979 1.917 0.596"}}, {"species": "NH2", "name": "aminyl radical", "formula": "H2N", "smiles": "[NH2]", "spin": "doublet", "⟨S²⟩_in_ωB97M-V": 0.753}], "run_times": ["search over shapes, conformers and spins, with the learned potential OrbMol-v2, 3 runs (3 to 9 atoms): 13 to 56 s each on 4 vCPUs (AMD EPYC).", "PBE0-D3(BJ) relaxations and vibrations, in the DFT code (9 atoms): 353 s on 8 vCPUs (AMD EPYC).", "single points in four functionals, with PBE0's charges and bond orders, in the DFT code (9 atoms): 119 s on 8 vCPUs (AMD EPYC).", "PBE0-D3(BJ) relaxations and vibrations, in the DFT code, 2 runs (3 to 6 atoms): 11 to 1,772 s each on 4 vCPUs (AMD EPYC).", "single points in four functionals, with PBE0's charges and bond orders, in the DFT code, 2 runs (3 to 6 atoms): 13 to 186 s each on 4 vCPUs (AMD EPYC).", "PBE0 single points without and with spin–orbit coupling, in the DFT code, 3 runs (3 to 9 atoms): 6 to 89 s each on 4 vCPUs (AMD EPYC).", "CCSD(T) in a triple-zeta basis, and MP2 in a quadruple-zeta one, in the DFT code, 2 runs (6 to 9 atoms): 274 to 639 s each on 16 vCPUs (AMD EPYC).", "CCSD(T) in a triple-zeta basis, and MP2 in a quadruple-zeta one, in the DFT code (3 atoms): 6 s on 4 vCPUs (AMD EPYC).", "PBE0-D3(BJ) single points of the two unrelaxed fragments, in the DFT code (6 atoms): 32 s on 4 vCPUs (AMD EPYC)."]}